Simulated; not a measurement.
{"formula": "CuAg3Zn4", "space_group": "P4/mmm", "property": "orbital make-up of the electronic states", "method": {"name": "r²SCAN, with Löwdin's projections of the states", "program": "our DFT code", "known_error": "In our tests on 61 crystals, our DFT code and VASP agreed within 0.05 eV on a centre and 1 point on a share nine times in ten, but another choice of orbitals often changes a share by 10 to 60% of itself, and typically moves a centre by 0.1 eV, or by 0.3 for an early metal's d and 0.7 for a metal's p."}, "notes": ["Our DFT code projects the states on free atoms' orbitals, made orthogonal by Löwdin's method, and our own script averages over energy, so counts and shares are approximate.", "A shell's centre is the mean energy of the middle 80% of its filled states, over all its element's atoms, and its marks are the means around their 10% and 90% points. Its count includes its share of the bonds, so a formally empty shell has one too.", "In our tests against measurement (in arXiv:1505.05245 and arXiv:2007.11150), r²SCAN put the d states of Zn and Cd 1.6 to 3.2 eV too high.", "Energies are from the Fermi level, and states are counted down to −12 eV, or −17 for Zn 3d. A shell may have gaps between its marks, so its centre is a mean and needn't be a level. Weight in a distant band can pull a mark far out, and the centre too.", "Densities of states are of both spins, and are converged to about 5%, except beside narrow peaks and in dips. Those at the Fermi level are averaged over about 0.1 eV, so beside a steep edge they take in its tail."], "caution": "Some of these results are doubtful; see the notes after them.", "values": {"filled_shells": {"Cu 3d": {"electrons_per_atom": 9.8, "centre_eV": -3.45, "lower_mark_eV": -4.6, "upper_mark_eV": -2.7}, "Ag 4d": {"electrons_per_atom": 9.9, "centre_eV": -5.41, "lower_mark_eV": -6.9, "upper_mark_eV": -4.4}, "Zn 3d": {"electrons_per_atom": 10.0, "centre_eV": -7.82, "lower_mark_eV": -8.2, "upper_mark_eV": -7.0}}, "states_at_the_fermi_level_per_eV_per_atom": 0.23, "mean_states_per_eV_per_atom_in_ranges_from_the_fermi_level": {"−1.5 to 0 eV": 0.27, "−0.3 to 0 eV": 0.24, "0 to 0.3 eV": 0.23, "0 to 1.5 eV": 0.2}, "shares_at_the_fermi_level_percent": {"Ag 4d": 6, "Cu 3d": 3, "Zn 3d": 1, "the rest": 90}, "states_at_the_fermi_level_per_eV_per_atom_of_its_element": {"Cu 3d": 0.062, "Ag 4d": 0.034, "Zn 3d": 0.005}}, "structure": {"cell": {"a": 2.968, "c": 13.389}, "sites": [["Cu", "1a", 0, 0, 0], ["Ag", "1b", 0, 0, 0.5], ["Ag", "2g", 0, 0, 0.2368], ["Zn", "2h", 0.5, 0.5, 0.1049], ["Zn", "2h", 0.5, 0.5, 0.3683]], "relaxed_in": "r²SCAN", "starting_structure": "a calculated one from the Alexandria database"}, "ground_state": {"method": "r²SCAN", "program": "our DFT code", "energy_above_hull_meV_per_atom": 24, "magnetic_order": "none"}, "notes_on_the_results": {"notes": ["Within 1.5 eV of the Fermi level the density of states, per eV and atom and averaged over about 0.1 eV, is highest (0.32) at the lower end of that range. Within 1.5 eV of the Fermi level it is lowest (0.17) at +1.15 eV.", "The rest of the states lies in shells that aren't named, such as most elements' outer s, or in no orbital, as between the atoms. At the Fermi level it is so large that the named shells are a poor description. Most metals' empty p shells aren't projected on, so their neighbours' counts and shares take in part of that weight."]}, "run_times": {"this_property": ["Our DFT code, r²SCAN single point with density of states (8 atoms, 432 k-points, 2,420-point k-mesh for the density of states): 13 s on 16 vCPUs (AMD EPYC)."]}}